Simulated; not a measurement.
{"title": "Diffusion of Sn through Ni₂Al₃, by Al vacancies", "series": ["Guests in Ni₂Al₃, on the Al site", "Sn in intermetallic compounds, on a host atom's site"], "method": "Plane-wave PAW DFT in our DFT code, in a neutral periodic cell of the ideal crystal, of fixed size, at 0 K, with no zero-point energy or spin–orbit coupling. The learned potential PET-MAD-S 1.6 proposed starting structures, and gives none of the values. r²SCAN relaxed them with quicker settings: a 2×2×2 k-mesh, a smearing of 0.2 eV, coarser grids, larger cores for a host's late metals, and plane waves that fade out around 390 eV. r²SCAN's energies are single points at those structures, on a 6×6×6 mesh (interpolated from a coarser one) with that cutoff at 510 eV and a search for lower electronic and magnetic states, and are extrapolated from a smearing of 0.1 eV to none. PBEsol, RPBE and optB86b-vdW gave single points on the coarse mesh, with spin only where r²SCAN has moments and with those structures stretched to each one's own lattice, and take r²SCAN's correction for the mesh.", "search": "The potential found 20 forms and tried 72 paths between them. r²SCAN then made 16 relaxations, screened the saddles that could matter by single points, and made 6 climbing-image elastic bands, from bent starts. No saddle's vibrations were calculated. The search allows one vacancy, within 5.2 Å of the guest, and at most one host atom on a wrong site, so it leaves out clusters of vacancies. This is diffusion through the perfect lattice, while in a real film grain boundaries are often much faster.", "definitions": "The migration barrier is the highest saddle of the lowest path found on which the guest can travel without end, over the defect's lowest form. The pair has to travel as a whole, so the vacancy must also get round the guest, or leave it and come back. A binding energy is positive where the two attract. The activation energies are the highest saddle over the lone guest on its site, with and without the cost of making the vacancy, and hold at low temperature while few guests are paired. But where a vacancy costs less than the binding energy, most guests on these sites are paired in equilibrium, so the one with equilibrium vacancies counts from the pair, and equals the migration barrier. Clusters aren't allowed for. A guest that prefers another sort of site has to pay that difference too. A removed host atom goes to a reservoir at either of two limits. Each is where the host meets that pure element (face-centred cubic Ni; face-centred cubic Al) or, if that comes first, where the other element's vacancies cost nothing. Each method has its own limits, which are named as in r²SCAN. These are outer bounds, which ignore antisites, the host's other compounds and any that the guest would form. A relaxation volume is by how much the defect would swell the crystal at a fixed shape (which the bulk modulus also assumes), and directions are on the conventional cell's three axes.", "known_errors": "Against measurements, the main method's activation energies with equilibrium vacancies, taken at a pure element's chemical potential or midway between the two and not at these records' narrower limits, were 51% off on average (2.25 eV, and at worst 101% too high, for Mo in MoSi₂) for 10 cases in TiC, ZrC, NbC, NiAl, MoSi₂, TiSi₂, CoSi₂ and TiN, and 9 were too high. That misses our mark for the values. The other functionals erred alike. The cell's size and the search's limits explain a part. The rest, which wasn't tested, is probably that real samples are off stoichiometry, and diffuse by clusters of defects or along boundaries. So diffusion in a real film may be many decades faster. The barrier wasn't checked apart from the other terms. In tests, a final mesh 1.6 times as dense moved 9 barriers by 0.01 eV on average (0.4% of their size, and 0.03 eV at most), and 21 vacancies' formation energies by 0.03 eV on average (1.4% of their size, and 0.13 eV at most). Cells of twice the size moved 14 barriers by 0.09 eV on average (3.0% of their size, and 0.39 eV at most), and 12 vacancies' formation energies by 0.07 eV on average (2.3% of their size, and 0.29 eV at most). VASP in our DFT code's place moved 7 barriers by 0.01 eV on average (0.3% of their size, and 0.02 eV at most), and 4 vacancies' formation energies by 0.01 eV on average (0.3% of their size, and 0.02 eV at most). The search can miss a lower path or form. Of 53 routes that a test searched again, twice as hard and with other potentials, 4 ended with a saddle or a resting form over 0.1 eV lower, and 2 with one that much higher, by up to 23% of the barrier. Binding energies are less sure in proportion. The denser mesh moved 7 of them by 0.03 eV on average (9% of their size, and 0.06 eV at most), and the larger cells moved 10 by 0.04 eV (10%, and 0.14 eV at most).", "doubts": ["Some of these results are doubtful; see the notes after them."], "host": {"name": "Ni₂Al₃", "structure": "Ni₂Al₃ type", "space_group": "P-3m1 (164)", "r²SCAN lattice constants, Å": [4.005, 4.005, 4.869], "r²SCAN bulk modulus, GPa": 145, "supercell": "90 sites, at least 11.96 Å from their images", "formation energy, eV per atom": {"r²SCAN": -0.64, "PBEsol": -0.62, "RPBE": -0.6, "optB86b-vdW": -0.62}, "r²SCAN mean Bader charges, e": {"Ni": -2.75, "Al": 1.83}, "r²SCAN chemical potentials, in eV from the pure elements'": {"Ni-rich": {"Ni": 0.0, "Al": -1.06}, "Al-rich": {"Ni": -1.6, "Al": 0.0}}}, "values": {"migration barrier, eV": {"r²SCAN": 1.22, "PBEsol": 1.2, "RPBE": 1.11, "optB86b-vdW": 1.16}, "vacancy's formation energy, eV": {"against pure Al": {"r²SCAN": 3.22, "PBEsol": 3.15, "RPBE": 2.77, "optB86b-vdW": 2.96}, "Ni-rich": {"r²SCAN": 2.15, "PBEsol": 2.12, "RPBE": 1.78, "optB86b-vdW": 1.93}, "Al-rich": {"r²SCAN": 3.22, "PBEsol": 3.15, "RPBE": 2.77, "optB86b-vdW": 2.96}}, "activation energy with equilibrium vacancies, eV": {"Ni-rich": {"r²SCAN": 2.83, "PBEsol": 2.62, "RPBE": 2.38, "optB86b-vdW": 2.45}, "Al-rich": {"r²SCAN": 3.9, "PBEsol": 3.66, "RPBE": 3.38, "optB86b-vdW": 3.48}}, "binding energy of the lowest pair, eV": {"r²SCAN": 0.54, "PBEsol": 0.69, "RPBE": 0.51, "optB86b-vdW": 0.64}, "activation energy at a fixed concentration of vacancies, eV": {"r²SCAN": 0.68, "PBEsol": 0.51, "RPBE": 0.6, "optB86b-vdW": 0.52}, "the path's highest hop that moves the guest": {"in which": "the guest moves 2.15 Å", "its top over the lowest pair, eV": {"r²SCAN": 0.84, "PBEsol": 0.84, "RPBE": 0.7, "optB86b-vdW": 0.78}}, "directions": "That barrier is for travel within the (0 0 1) plane or any equivalent. A vacancy that goes further than 5.2 Å from the guest wasn't tried, and might open more directions at that barrier.", "migration barrier in all three dimensions (an upper bound), eV": {"r²SCAN": 1.71, "PBEsol": 1.74, "RPBE": 1.56, "optB86b-vdW": 1.65}, "agreement": "r²SCAN, PBEsol, RPBE and optB86b-vdW put the migration barrier from 1.11 to 1.22 eV, a spread of 9% of r²SCAN's value."}, "rates": {"about": "Each is log₁₀ of a rate in s⁻¹, as ν exp(−E/kT) with that functional's energy. ν is 4.6 THz, the frequency in a sine-shaped well of the limiting hop's r²SCAN height, length and mass. That leaves out the entropy and the number of equivalent hops, which can add two or more decades, and an error of 0.1 eV is 0.75 decades at 400 °C.", "one pair's passages over the highest saddle": {"100 °C": {"r²SCAN": -3.9, "PBEsol": -3.5, "RPBE": -2.4, "optB86b-vdW": -3.0}, "400 °C": {"r²SCAN": 3.5, "PBEsol": 3.7, "RPBE": 4.3, "optB86b-vdW": 4.0}, "800 °C": {"r²SCAN": 6.9, "PBEsol": 7.0, "RPBE": 7.4, "optB86b-vdW": 7.2}}}, "the lowest form, in r²SCAN": {"form": "The guest is on a site of Al, 0.28 Å from its centre. Empty or shared site: Ni (2.2 Å from the guest). An atom of Ni (2.6 Å from the guest) stands on a site of Al.", "guest's nearest atoms' distances, Å": {"Ni": [2.56, 2.56, 2.68, 2.68, 2.68], "Al": [2.82, 2.82, 3.04, 3.04, 3.16]}, "guest's Bader charge, e": -0.08, "guest's Bader volume, Å³": 23.3, "guest's moment, μB": 0.0, "relaxation volume, Å³": -2.4, "atoms around the guest (x y z from it, Å)": "Ni -1.95 1.13 1.22; Ni -1.90 1.10 -1.33; Ni 0.13 -0.08 -2.68; Ni 0.12 -2.38 -1.23; Ni 2.12 1.09 -1.23; Al 0.13 -2.55 1.20; Al 2.28 1.16 1.20; Al -1.89 -1.23 -2.03; Al 0.12 2.26 -2.03; Al 2.13 -1.23 -1.99; Al 0.06 2.11 2.77; Al -1.80 -1.11 2.77"}, "the highest saddle, in r²SCAN": {"on a hop in which": "an atom of Al moves 2.37 Å", "that atom's nearest atoms' distances, Å": {"Ni": [2.24, 2.24]}, "guest's nearest atoms' distances, Å": {"Ni": [2.47, 2.54, 2.55, 2.58, 2.58], "Al": [2.79, 2.8, 2.82, 2.96, 2.98, 2.99]}, "guest's Bader charge, e": -0.09, "guest's Bader volume, Å³": 21.0, "guest's moment, μB": 0.0, "relaxation volume, Å³": 4.0, "atoms around the guest (x y z from it, Å)": "Ni 0.02 -0.01 2.47; Ni -1.97 1.17 -1.10; Ni 0.02 -0.02 -2.55; Ni 0.01 -2.34 -1.08; Ni 2.04 1.16 -1.08; Al 2.10 1.19 1.40; Al 0.00 -2.43 1.39; Al -2.19 1.16 1.36; Al -2.02 -1.17 -1.82; Al 0.02 2.32 -1.86; Al 2.04 -1.18 -1.84"}, "path": {"about": "Energies here are r²SCAN's with the quicker settings, over form A, which is the lowest with the final ones. These hops can be repeated without end, and each round advances the guest by 2.0 Å along [0 1 0] on average.", "forms": {"A": {"energy, eV": 0.0, "form": "The guest is on a site of Al, 0.28 Å from its centre. Empty or shared site: Ni (2.2 Å from the guest). An atom of Ni (2.6 Å from the guest) stands on a site of Al."}, "B": {"energy, eV": 0.13, "form": "The guest is on a site of Al, 0.29 Å from its centre. Empty site: Al (2.4 Å from the guest)."}, "C": {"energy, eV": 0.57, "form": "The guest is on a site of Al, 0.08 Å from its centre. Empty site: Al (4.0 Å from the guest)."}, "D": {"energy, eV": 0.6, "form": "The guest is on a site of Al, 0.06 Å from its centre. Empty site: Al (4.8 Å from the guest)."}}, "hops": [{"from": "B", "to": "C", "in which": "an atom of Al moves 2.36 Å", "top, eV": 1.01}, {"from": "C", "to": "D", "in which": "an atom of Al moves 2.37 Å", "top, eV": 1.24}, {"from": "D", "to": "C", "in which": "an atom of Al moves 2.37 Å", "top, eV": 1.24}, {"from": "C", "to": "B", "in which": "an atom of Al moves 2.36 Å", "top, eV": 1.01}, {"from": "B", "to": "B", "in which": "the guest moves 2.15 Å", "top, eV": 0.85}]}, "notes_on_the_results": {"doubts": ["A host atom's hop limits the path, and atoms can take wrong sites well under its top. Cycles with two host atoms on wrong sites weren't tried, so the barrier is an upper bound.", "The host's atoms are arranged otherwise in the lowest pair than round the lone vacancy. The other methods take r²SCAN's choice for each, which may itself make their binding energies differ."]}, "run_times": ["r²SCAN relaxation of the perfect supercell, in our DFT code (90 atoms): 26 s on 16 vCPUs (AMD EPYC).", "r²SCAN single points at the full cutoff, on the fine mesh with a search for lower electronic states, and on the coarse mesh, in our DFT code, 10 runs (89 to 90 atoms): 24 to 33 s each on one H100.", "single points in PBEsol, RPBE, optB86b-vdW, in our DFT code, 4 runs (89 to 90 atoms): 9 to 30 s each on one H100.", "relaxations of a reference crystal or molecule in each functional, in our DFT code, 8 runs (1 to 5 atoms): 6 to 34 s each on 8 vCPUs (AMD EPYC, Intel Xeon).", "a search for forms and paths with the learned potential PET-MAD-S 1.6, which only proposes structures (89 atoms): 843 s on 8 vCPUs (Intel Xeon).", "a stretch of the search for the lowest path, which is many r²SCAN relaxations and elastic bands, in our DFT code (89 atoms): 88 s on one H100.", "a search for single sites' forms with the learned potential PET-MAD-S 1.6, which only proposes structures, 2 runs (89 to 90 atoms): 117 to 449 s each on 4 vCPUs (AMD EPYC).", "r²SCAN relaxations of one site, in our DFT code, 2 runs (89 to 90 atoms): 74 to 208 s each on 8 vCPUs (AMD EPYC, AMD EPYC 9755)."]}